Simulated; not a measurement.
{"formula": "YCoRu2C", "space_group": "P4/mmm", "property": "band gap", "method": {"name": "HSE06, without phonons or spin–orbit coupling", "program": "dft", "known_error": "In our tests HSE06 closed several narrow gaps, of up to 0.3 eV, and an optical one of 0.75 eV. A zero can also be false where the real crystal has a lower symmetry."}, "notes": ["The remaining notes are on the crystal's structure and ground state.", "r²SCAN puts the magnetic metals Cr, Fe and Co too low in energy beside many of their compounds, so one that has been made can seem unstable, most of all where that element is among its competing phases.", "r²SCAN can give a metal moments that are too large, or that the real one lacks, and can choose the wrong order."], "structure": {"cell": {"a": 4.161, "c": 3.918}, "sites": [["Y", "1a", 0, 0, 0], ["Co", "1c", 0.5, 0.5, 0], ["Ru", "2e", 0, 0.5, 0.5], ["C", "1d", 0.5, 0.5, 0.5]], "relaxed_in": "r²SCAN", "starting_structure": "a calculated one from the Alexandria database"}, "values": {"band_gap_eV": 0.0}, "ground_state": {"method": "r²SCAN", "program": "dft", "energy_above_hull_meV_per_atom": 74, "band_gap_eV": 0.0, "magnetic_order": "antiferromagnetic"}, "run_times": {"this_property": ["HSE06 single point with band energies (10 atoms, 175 k-points, bands at 7 k-points, spin-polarised): 71 s on 16 vCPUs (AMD EPYC).", "HSE06 single point (10 atoms, 175 k-points, spin-polarised): 41 s on 16 vCPUs (AMD EPYC).", "Together these used 30 vCPU-minutes."]}}